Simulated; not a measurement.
{"formula": "Ba2CuRuO6", "space_group": "I4/mmm", "property": "magnetic moments under pressure", "method": {"name": "r²SCAN, from cells of slightly less and more volume with the shape and atoms relaxed, at 0 K", "program": "dft", "known_error": "In our tests of r²SCAN on three strongly magnetic metals, the net moment's fall with pressure was within 12% of the measured one in two of them, but three times too small in YFe₂, and in 29 crystals whose d ln m/d ln V was 1 or more, another meta-GGA found no magnetic order in half, and typically differed by a factor of two in the rest."}, "notes": ["The remaining notes are on the crystal's structure and ground state.", "r²SCAN binds monovalent Cu in oxides too weakly against divalent Cu and the metal, by about 0.1 eV for each Cu atom in our test against measurement. So it makes Cu₂O unstable against CuO and Cu, though the real one is stable.", "Without a U, r²SCAN can turn an insulating oxide or halide with moments into a metal.", "r²SCAN can give a metal moments that are too large, or that the real one lacks, and can choose the wrong order."], "caution": "The crystal's structure or ground state is in some doubt; see the notes after the results.", "structure": {"cell": {"a": 5.525, "c": 8.6}, "sites": [["Ba", "4d", 0, 0.5, 0.25], ["Cu", "2a", 0, 0, 0], ["Ru", "2b", 0, 0, 0.5], ["O", "4e", 0, 0, 0.2782], ["O", "8h", 0.2521, 0.2521, 0]], "relaxed_in": "r²SCAN", "starting_structure": "a calculated one from the Alexandria database"}, "values": {"log_moment_slope_with_log_volume": -0.08, "hydrostatic_bulk_modulus_GPa": 120}, "ground_state": {"method": "r²SCAN", "program": "dft", "energy_above_hull_meV_per_atom": 51, "magnetic_order": "antiferromagnetic", "kind_of_order_is_decided_in_this_method": false}, "notes_on_the_results": {"notes": ["With 2% less and more volume (steps of 0.02 in ln V), and the shape and atoms relaxed, in the same magnetic order, the pressure changes by +2.52 and −2.28 GPa, which is a bulk modulus of 120 GPa. Each 1% of volume changes a by 0.17% and c by 0.67%.", "The integral of the spin density's size, which is 0.30 μB per atom, changes by +0.22% when squeezed and by −0.09% when stretched, so d ln m/d ln V is −0.08.", "The remaining notes are on the crystal's structure and ground state.", "The crystal's relaxation began in space group I4mm with 10 atoms in the primitive cell, and ended within 0.03 Å of the higher symmetry of space group I4/mmm.", "The magnetic order is undecided, since the lowest states are too close to rank with confidence.", "The ground state leaves out spin–orbit coupling, which is strong on Ru, and can change or remove the moments, and with them the order and any gap."]}, "run_times": {"this_property": ["r²SCAN relaxation in a fixed cell, 7 runs (20 atoms, 384 k-points, spin-polarised): from 22 s (3 steps) to 41 s (4 steps) on 16 vCPUs (AMD EPYC), summing to 3.5 min."]}}